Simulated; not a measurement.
{"material": "amorphous SiO₂/largely crystalline HfO₂ with an oxide layer of 50% C and 50% Sr", "family": "dipole layers between amorphous silica and largely crystalline hafnia", "design": {"dopant": "C", "codopant": "Sr", "share": 50}, "added_cations_1e14_per_cm2": {"C": 3.63, "Sr": 3.63}, "method": "Learned potentials made this structure. NEP89 quenched the two films, and PET-MAD relaxed them, and then, with every mass set to 25 u, melted the middle of the stack at 5000 K, held it at 3200 K for 4.5 ps, cooled it to 1400 K in 9 ps and then to 100 K, and relaxed it. r²SCAN at 500 eV (PAW, Γ point, dipole correction) then relaxed it for up to 12 steps, towards 0.12 eV/Å. Atoms tagged 0 stayed where the potentials put them, and those tagged 2 moved as one body. The undoped stacks' and crystalline oxides' values were calculated beforehand in the DFT code, with the same PAW files. A threshold shift is the vacuum step of a blank, which is the same stack with a layer of HfO₂, less this stack's. In trials with C alone, no chain of bonds joined the silica to the hafnia in 12 of 16 cells. The shift of such a cell is that of two separate faces with the oxide between them, and not of a bonded gate stack. About half of the carbon was free CO₂.", "check_against_measurements": "This method missed its check: for six elements, differences between mean shifts were 0.32 V off, where 0.25 was allowed and predicting no change gives 0.44. That supports a large change's direction, and not its size. The other quantities are unchecked. No measured shift was compared for C. Measured with Sr alone, in other stacks: the most negative of five caps of unknown dose (Kirsch et al., Applied Physics Letters, 2008), whose shifts were 0.25 to 0.6 V in size (Sivasubramani et al., VLSI Symposium 2007).", "limits": "There is no silicon channel, gate metal or fixed charge, and the layer was put at the interface by hand. The potentials have no explicit long-range electrostatics. PET-MAD's energies favour large dipoles more than r²SCAN's do, so it probably exaggerates differences between layers. The slab's free faces can set its gap. The melt's height is fixed by an assumed volume for each oxide, which the added thickness mostly repeats.", "note": "This is one small glass. Its step scatters from glass to glass by 0.6 to 1.2 V, depending on the layer, so only the mean of many is a prediction. A state's shares are as the DFT code divides it among the atoms, and another division would give other shares.", "zero_of_the_shifts": "The blank only adds HfO₂ to HfO₂, which should shift nothing, yet its vacuum step lies 0.26 ± 0.05 V from that of the stack with no layer, for an unknown cause. So the zero of these shifts is unsure by about that much, and those from the blank were mostly more negative than the measured ones.", "threshold_shift_of_all_cells_V": {"mean": -0.908, "standard_error": 0.102, "cells": 125, "mean_from_the_stack_with_no_layer": -0.639}, "r2SCAN": {"vacuum_step_hafnia_less_silica_eV": -0.501, "slab_gap_eV": 4.453, "highest_filled_state_shares": {"O": 0.95, "Si": 0.0, "Hf": 0.01, "C": 0.02, "Sr": 0.02}, "lowest_empty_state_shares": {"O": 0.42, "Si": 0.0, "Hf": 0.58, "C": 0.0, "Sr": 0.0}, "threshold_shift_V": -0.467, "largest_force_left_eV_per_angstrom": 0.378, "dopants": {"C": {"effective_coordination_number": 2.71, "oxygen_bond_angstrom": 1.252, "share_of_its_oxygens_on_Si": 0.0, "share_of_its_oxygens_on_Hf": 0.36}, "Sr": {"effective_coordination_number": 5.6, "oxygen_bond_angstrom": 2.545, "share_of_its_oxygens_on_Si": 0.17, "share_of_its_oxygens_on_Hf": 0.61}}, "Si_O_Si_bridges": 47, "oxygens_on_one_Si": 2, "O_O_bonds": 0}, "structure_from_the_learned_potentials": {"cell_angstrom": [10.5, 10.5, 30.0], "elements": "O O O Si O O Si O O Si Si Si O O Si Si O Si O Si O Si Si Si O O Si O Si O O O Si Si O O Si O O Si O O Si O O O O O O O O O O Si O Si Si O O Si O O O O O O O O Si O O O O Hf Hf O O O O O O O O Hf Hf O O Hf O O O Hf O O O O Hf Hf O O O O Hf O Hf O O O Hf O Hf Hf O O O O O Hf Hf Hf O O O Hf Hf O O Hf O Hf O O O Hf O Hf O O O O Hf O Hf O C Sr O O O C O O O C Sr O C Sr O O O O Sr O", "tags": "01101111001111000100001000001101110101111011110100001100111001111000101021211221222121121211111111222211122221221211122112212211122222112112221111111111111111111111", "positions_angstrom": [[9.99, 1.163, 5.444], [7.079, 1.042, 11.046], [5.338, 0.018, 13.07], [6.334, 0.602, 7.234], [10.306, 8.062, 9.355], [7.202, 5.586, 12.698], [6.295, 4.342, 13.216], [0.643, 9.23, 11.396], [8.33, 4.993, 7.937], [7.31, 4.896, 9.201], [10.496, 1.882, 9.371], [4.174, 8.766, 9.804], [8.497, 9.429, 10.564], [0.255, 3.328, 10.056], [10.016, 8.405, 7.825], [2.273, 7.023, 7.054], [2.165, 5.665, 6.156], [7.596, 6.778, 11.672], [5.89, 4.426, 8.52], [10.462, 2.546, 6.233], [2.137, 4.033, 8.225], [7.879, 7.685, 6.011], [4.214, 3.88, 11.141], [8.198, 4.75, 6.32], [9.816, 9.944, 7.324], [5.176, 10.099, 6.682], [4.969, 8.501, 6.904], [7.59, 0.715, 6.216], [6.822, 2.611, 11.1], [7.253, 6.233, 10.151], [8.616, 7.689, 7.448], [5.276, 2.784, 10.682], [1.693, 3.997, 9.837], [9.806, 8.501, 10.816], [2.608, 6.528, 8.579], [7.693, 3.641, 10.191], [9.007, 10.452, 5.999], [2.773, 3.215, 10.814], [4.234, 5.25, 10.295], [7.887, 0.254, 9.914], [2.756, 0.062, 12.111], [3.49, 7.952, 6.459], [5.527, 9.078, 12.303], [9.162, 7.266, 11.675], [9.067, 1.271, 9.612], [4.177, 8.482, 13.109], [8.546, 9.016, 5.247], [3.177, 0.021, 14.799], [6.987, 0.029, 8.599], [0.841, 7.789, 7.103], [8.214, 6.169, 5.477], [1.482, 3.083, 5.872], [3.503, 7.603, 10.736], [3.706, 10.132, 13.401], [6.249, 7.796, 6.166], [5.566, 3.624, 7.121], [2.989, 6.254, 10.082], [6.722, 8.006, 12.308], [1.107, 0.912, 10.017], [2.477, 4.132, 6.641], [10.492, 2.224, 7.816], [7.011, 3.013, 12.66], [5.303, 9.415, 10.734], [2.868, 9.714, 9.604], [8.565, 0.488, 13.696], [5.664, 2.043, 7.434], [4.088, 3.887, 6.493], [4.992, 8.235, 8.493], [1.849, 10.215, 10.813], [6.736, 4.058, 6.073], [1.648, 5.473, 10.559], [9.41, 3.754, 5.89], [3.578, 0.392, 22.739], [9.147, 0.384, 20.638], [2.165, 5.649, 23.224], [2.485, 5.667, 21.134], [2.466, 9.199, 21.102], [8.786, 2.151, 24.704], [8.788, 9.146, 24.705], [7.513, 3.866, 19.041], [1.05, 0.4, 22.939], [6.301, 3.901, 22.939], [0.728, 9.15, 24.751], [6.458, 9.133, 19.476], [10.082, 0.399, 24.331], [9.611, 1.378, 16.478], [1.485, 9.149, 17.12], [2.166, 9.149, 23.224], [10.145, 2.346, 20.492], [8.787, 5.651, 24.706], [7.733, 9.171, 21.087], [8.835, 3.948, 20.655], [7.65, 2.115, 21.095], [5.23, 0.262, 19.068], [5.52, 8.372, 15.789], [2.364, 3.672, 19.01], [3.793, 7.335, 20.561], [6.445, 1.942, 19.316], [8.829, 7.394, 22.747], [3.536, 9.147, 24.697], [8.83, 0.395, 22.748], [0.727, 2.15, 24.752], [1.227, 9.118, 19.449], [10.27, 9.152, 20.984], [3.487, 3.934, 20.632], [6.302, 0.402, 22.939], [3.576, 3.896, 22.741], [1.048, 3.899, 22.936], [4.829, 7.399, 24.326], [7.604, 5.662, 21.078], [7.418, 9.15, 23.232], [2.164, 2.15, 23.224], [10.331, 7.777, 18.914], [5.975, 2.15, 24.752], [10.038, 5.467, 20.244], [2.351, 2.062, 21.09], [0.011, 0.286, 19.041], [4.829, 0.398, 24.324], [10.082, 3.899, 24.33], [1.24, 1.988, 19.288], [2.531, 7.565, 19.097], [1.051, 7.399, 22.938], [6.302, 7.401, 22.941], [6.496, 5.878, 19.197], [4.829, 3.899, 24.325], [5.976, 5.649, 24.753], [2.76, 7.585, 16.152], [6.935, 3.801, 16.578], [0.545, 7.318, 16.255], [7.416, 2.15, 23.231], [3.534, 2.148, 24.694], [3.536, 5.651, 24.696], [0.729, 5.648, 24.75], [10.081, 7.398, 24.33], [7.797, 0.381, 19.145], [9.2, 7.376, 20.564], [3.578, 7.395, 22.739], [5.255, 7.517, 19.053], [6.789, 9.326, 17.313], [8.826, 3.898, 22.748], [7.417, 5.65, 23.233], [5.976, 9.152, 24.752], [3.857, 0.367, 20.636], [7.735, 8.143, 15.68], [1.587, 7.993, 16.479], [1.036, 5.708, 18.32], [6.14, 4.415, 14.798], [0.212, 2.943, 17.655], [4.962, 9.123, 20.926], [7.844, 1.084, 14.372], [5.914, 2.444, 17.451], [2.56, 0.386, 19.047], [4.864, 5.362, 20.257], [6.704, 8.569, 16.239], [3.917, 9.931, 16.931], [7.779, 7.458, 19.132], [9.756, 2.543, 16.86], [9.407, 9.348, 17.039], [8.94, 3.514, 16.47], [4.859, 2.319, 20.504], [7.116, 1.66, 15.071], [6.253, 5.477, 17.267], [4.492, 6.57, 14.85], [4.726, 4.387, 12.649]]}, "structure_after_r2SCAN": {"cell_angstrom": [10.5, 10.5, 30.0], "elements": "O O O Si O O Si O O Si Si Si O O Si Si O Si O Si O Si Si Si O O Si O Si O O O Si Si O O Si O O Si O O Si O O O O O O O O O O Si O Si Si O O Si O O O O O O O O Si O O O O Hf Hf O O O O O O O O Hf Hf O O Hf O O O Hf O O O O Hf Hf O O O O Hf O Hf O O O Hf O Hf Hf O O O O O Hf Hf Hf O O O Hf Hf O O Hf O Hf O O O Hf O Hf O O O O Hf O Hf O C Sr O O O C O O O C Sr O C Sr O O O O Sr O", "tags": "01101111001111000100001000001101110101111011110100001100111001111000101021211221222121121211111111222211122221221211122112212211122222112112221111111111111111111111", "positions_angstrom": [[9.99, 1.163, 5.444], [7.139, 1.097, 11.11], [5.29, 0.18, 12.97], [6.334, 0.602, 7.234], [10.273, 8.058, 9.358], [7.029, 5.69, 12.679], [6.159, 4.441, 13.262], [0.601, 9.214, 11.405], [8.33, 4.993, 7.937], [7.31, 4.896, 9.201], [10.471, 1.886, 9.365], [4.138, 8.748, 9.79], [8.494, 9.475, 10.544], [0.251, 3.32, 10.059], [10.016, 8.405, 7.825], [2.273, 7.023, 7.054], [2.165, 5.665, 6.156], [7.495, 6.84, 11.642], [5.89, 4.426, 8.52], [10.462, 2.546, 6.233], [2.137, 4.033, 8.225], [7.879, 7.685, 6.011], [4.186, 3.83, 11.146], [8.198, 4.75, 6.32], [9.816, 9.944, 7.324], [5.176, 10.099, 6.682], [4.969, 8.501, 6.904], [7.59, 0.715, 6.216], [6.816, 2.661, 11.185], [7.217, 6.261, 10.117], [8.616, 7.689, 7.448], [5.28, 2.758, 10.704], [1.694, 3.981, 9.836], [9.76, 8.504, 10.817], [2.608, 6.528, 8.579], [7.678, 3.682, 10.241], [9.007, 10.452, 5.999], [2.753, 3.164, 10.793], [4.222, 5.178, 10.255], [7.867, 0.304, 9.924], [2.719, 0.11, 12.012], [3.49, 7.952, 6.459], [5.458, 9.202, 12.267], [9.078, 7.293, 11.676], [9.018, 1.329, 9.558], [4.14, 8.66, 13.153], [8.546, 9.016, 5.247], [3.077, 0.414, 14.64], [6.987, 0.029, 8.599], [0.841, 7.789, 7.103], [8.214, 6.169, 5.477], [1.482, 3.083, 5.872], [3.58, 7.548, 10.75], [3.665, 10.324, 13.343], [6.249, 7.796, 6.166], [5.566, 3.624, 7.121], [3.013, 6.223, 10.077], [6.654, 8.123, 12.227], [1.048, 0.861, 9.962], [2.477, 4.132, 6.641], [10.492, 2.224, 7.816], [6.948, 3.12, 12.739], [5.203, 9.521, 10.694], [2.767, 9.594, 9.565], [8.072, 0.356, 14.124], [5.664, 2.043, 7.434], [4.088, 3.887, 6.493], [4.992, 8.235, 8.493], [1.793, 10.181, 10.773], [6.736, 4.058, 6.073], [1.665, 5.457, 10.558], [9.41, 3.754, 5.89], [3.18, 0.769, 22.804], [8.758, 0.753, 20.704], [1.767, 6.026, 23.289], [2.081, 6.04, 21.196], [2.072, 9.575, 21.149], [8.388, 2.527, 24.769], [8.39, 9.523, 24.77], [7.108, 4.236, 19.032], [0.652, 0.776, 23.004], [5.903, 4.277, 23.004], [0.33, 9.527, 24.816], [6.083, 9.512, 19.542], [9.684, 0.775, 24.396], [9.293, 1.616, 16.471], [1.214, 9.542, 17.17], [1.768, 9.525, 23.29], [9.722, 2.731, 20.545], [8.389, 6.027, 24.772], [7.354, 9.536, 21.147], [8.408, 4.325, 20.726], [7.221, 2.544, 21.161], [4.828, 0.628, 19.112], [5.155, 9.178, 15.984], [1.962, 4.035, 19.065], [3.39, 7.709, 20.621], [6.017, 2.317, 19.398], [8.432, 7.77, 22.812], [3.138, 9.523, 24.762], [8.432, 0.771, 22.813], [0.33, 2.526, 24.817], [0.834, 9.492, 19.492], [9.89, 9.51, 21.037], [3.065, 4.303, 20.705], [5.904, 0.778, 23.004], [3.179, 4.273, 22.806], [0.651, 4.276, 23.001], [4.432, 7.776, 24.391], [7.167, 6.001, 21.13], [7.02, 9.527, 23.297], [1.766, 2.527, 23.289], [9.914, 8.165, 18.931], [5.578, 2.526, 24.818], [9.618, 5.846, 20.312], [1.934, 2.44, 21.158], [-0.394, 0.654, 19.108], [4.431, 0.775, 24.39], [9.684, 4.275, 24.395], [0.823, 2.359, 19.356], [2.113, 7.904, 19.174], [0.653, 7.775, 23.003], [5.905, 7.777, 23.006], [6.073, 6.25, 19.252], [4.432, 4.275, 24.39], [5.578, 6.025, 24.818], [2.634, 8.1, 16.215], [6.574, 4.132, 16.744], [0.447, 7.621, 16.333], [7.018, 2.527, 23.296], [3.137, 2.524, 24.76], [3.139, 6.027, 24.761], [0.332, 6.024, 24.816], [9.684, 7.775, 24.395], [7.37, 0.798, 19.276], [8.804, 7.756, 20.62], [3.181, 7.771, 22.805], [4.862, 7.892, 19.113], [6.718, 9.72, 17.438], [8.429, 4.274, 22.813], [7.019, 6.026, 23.298], [5.578, 9.528, 24.817], [3.453, 0.731, 20.699], [7.181, 8.324, 15.768], [1.445, 8.38, 16.544], [0.65, 6.07, 18.406], [6.004, 4.628, 14.842], [-0.134, 3.202, 17.651], [4.579, 9.505, 20.986], [7.311, 1.062, 14.644], [5.445, 2.807, 17.518], [2.157, 0.784, 19.107], [4.444, 5.716, 20.291], [6.356, 9.052, 16.384], [3.482, 10.698, 16.915], [7.367, 7.792, 19.218], [9.4, 2.779, 16.88], [9.184, 9.548, 16.878], [8.537, 3.719, 16.535], [4.437, 2.681, 20.576], [6.546, 1.74, 15.2], [5.818, 5.859, 17.288], [4.634, 7.015, 15.256], [4.625, 4.351, 12.647]]}, "run_times": ["melt and quench of 2 cells with the learned potential PET-MAD, 64 runs (164 atoms): 3,120 to 6,365 s each on 4 vCPUs (AMD EPYC, Intel Xeon).", "r²SCAN relaxation, 126 runs (164 atoms): 110 to 1,113 s each on 16 vCPUs (AMD EPYC, Intel Xeon).", "HSE06 single point, 4 runs (164 atoms): 417 to 576 s each on 16 vCPUs (AMD EPYC)."]}